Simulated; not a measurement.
{"series": "Ru (in place of Al) paired with another guest in Al", "what_changes": "the other guest", "about": "These values are gathered from the members' own records, and the series may have further members that aren't given here. A pair of members is compared in the methods that have both. The methods disagree on it if two put it in opposite orders, each by more than any stated margin, and it's otherwise too close to tell if one is within that margin. Signs are counted likewise. A percentage is null where the mean size is within the margin. Agreement between methods doesn't show that they're right.", "quantities": [{"quantity": "the greatest binding energy among the forms calculated, positive where the two attract, in eV", "methods_and_checks": ["Plane-wave PAW DFT in VASP 6.6.1, at 0 K and with no zero-point energy, in one periodic supercell of the ideal crystal. The learned potential PET-MAD proposed starts, and r²SCAN relaxed them. PBEsol and RPBE are single points on those structures, scaled to each one's own volume, and might themselves prefer others. r²SCAN is corrected to a denser k-mesh, on which the other two ran self-consistently. All three share r²SCAN's correction for elastic images. Against five measured pairs of substitutional metals in Cu and Ag, r²SCAN's mean error is 0.03 eV (29%), and it missed our mark on their differences, so close members may be out of order. It binds six measured pairs with interstitial guests in Nb and Ta 8 to 80% too weakly, which met our mark for two interstitials, and missed it for an interstitial with a substitutional guest. Compounds haven't been checked. In three tests in Al and Cu, a larger cell moved r²SCAN's values by 0.001 to 0.08 eV (2 to 60%)."], "members": [{"member": "F (off-centre in a vacancy of Al)", "note": "r²SCAN's are 3.37 Å apart. Its own record lists doubts.", "r²SCAN": 0.138, "PBEsol": 0.121, "RPBE": 0.1}, {"member": "H (between the sites)", "note": "r²SCAN's are 3.33 Å apart.", "r²SCAN": 0.084, "PBEsol": 0.069, "RPBE": 0.067}, {"member": "N (between the sites)", "note": "r²SCAN's are 4.29 Å apart. Its own record lists doubts.", "r²SCAN": 0.037, "PBEsol": 0.03, "RPBE": 0.022}, {"member": "O (between the sites)", "note": "r²SCAN's are 3.37 Å apart. Its own record lists doubts.", "r²SCAN": 0.066, "PBEsol": 0.043, "RPBE": 0.033}, {"member": "Ru (in place of Al)", "note": "r²SCAN's are 4.83 Å apart. Its own record lists doubts.", "r²SCAN": 0.086, "PBEsol": 0.084, "RPBE": 0.072}], "agreement": {"margin": 0.02, "all methods": {"on_each_member's_sign": {"agree": 5, "disagree": 0}, "on_each_pair's_order": {"agree": 6, "disagree": 0, "too_close_to_tell": 4}}, "PBEsol against r²SCAN": {"on_each_member's_sign": {"agree": 5, "disagree": 0}, "on_each_pair's_order": {"agree": 6, "disagree": 0, "too_close_to_tell": 4}, "mean_difference": -0.0128, "mean_absolute_difference_as_percent_of_the_mean_size": 15.6, "mean_absolute_difference_in_changes_between_members_as_percent_of_their_mean_size": 23.4}, "RPBE against r²SCAN": {"on_each_member's_sign": {"agree": 5, "disagree": 0}, "on_each_pair's_order": {"agree": 6, "disagree": 0, "too_close_to_tell": 4}, "mean_difference": -0.0234, "mean_absolute_difference_as_percent_of_the_mean_size": 28.5, "mean_absolute_difference_in_changes_between_members_as_percent_of_their_mean_size": 29.7}}}, {"quantity": "the binding energy of the closest form calculated (r²SCAN's lowest of any within 0.15 Å of the least distance), positive where the two attract, in eV", "methods_and_checks": ["Plane-wave PAW DFT in VASP 6.6.1, at 0 K and with no zero-point energy, in one periodic supercell of the ideal crystal. The learned potential PET-MAD proposed starts, and r²SCAN relaxed them. PBEsol and RPBE are single points on those structures, scaled to each one's own volume, and might themselves prefer others. r²SCAN is corrected to a denser k-mesh, on which the other two ran self-consistently. All three share r²SCAN's correction for elastic images. Against five measured pairs of substitutional metals in Cu and Ag, r²SCAN's mean error is 0.03 eV (29%), and it missed our mark on their differences, so close members may be out of order. It binds six measured pairs with interstitial guests in Nb and Ta 8 to 80% too weakly, which met our mark for two interstitials, and missed it for an interstitial with a substitutional guest. Compounds haven't been checked. In three tests in Al and Cu, a larger cell moved r²SCAN's values by 0.001 to 0.08 eV (2 to 60%)."], "members": [{"member": "F (off-centre in a vacancy of Al)", "note": "r²SCAN's are 3.37 Å apart. Its own record lists doubts.", "r²SCAN": 0.138, "PBEsol": 0.121, "RPBE": 0.1}, {"member": "H (between the sites)", "note": "r²SCAN's are 1.72 Å apart.", "r²SCAN": -0.047, "PBEsol": -0.01, "RPBE": -0.028}, {"member": "N (between the sites)", "note": "r²SCAN's are 2.13 Å apart. Its own record lists doubts.", "r²SCAN": -0.873, "PBEsol": -0.784, "RPBE": -0.791}, {"member": "O (between the sites)", "note": "r²SCAN's are 2.23 Å apart. Its own record lists doubts.", "r²SCAN": -0.728, "PBEsol": -0.706, "RPBE": -0.672}, {"member": "Ru (in place of Al)", "note": "r²SCAN's are 3.12 Å apart. Its own record lists doubts.", "r²SCAN": 0.055, "PBEsol": 0.084, "RPBE": 0.065}], "agreement": {"margin": 0.02, "all methods": {"on_each_member's_sign": {"agree": 4, "disagree": 0, "too_close_to_tell": 1}, "on_each_pair's_order": {"agree": 10, "disagree": 0}}, "PBEsol against r²SCAN": {"on_each_member's_sign": {"agree": 4, "disagree": 0, "too_close_to_tell": 1}, "on_each_pair's_order": {"agree": 10, "disagree": 0}, "mean_difference": 0.032, "mean_absolute_difference_as_percent_of_the_mean_size": 10.5, "mean_absolute_difference_in_changes_between_members_as_percent_of_their_mean_size": 8.1}, "RPBE against r²SCAN": {"on_each_member's_sign": {"agree": 5, "disagree": 0}, "on_each_pair's_order": {"agree": 10, "disagree": 0}, "mean_difference": 0.0258, "mean_absolute_difference_as_percent_of_the_mean_size": 11.1, "mean_absolute_difference_in_changes_between_members_as_percent_of_their_mean_size": 10.2}}}]}